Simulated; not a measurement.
{"formula": "Mg3RuO6", "space_group": "R-3", "property": "magnetic ground state among collinear orders", "method": {"name": "r²SCAN", "program": "dft", "known_error": "On oxides and halides that come out as metals without a U in our tests, it told rightly whether a magnet has a net moment or is an antiferromagnet in 25 of 44, and gave moments to 32 of 38 that have no magnetic order. Its competing phases and elements may have used one too. Put on one zero, their energies agreed within 0.13 meV per atom in nine of ten, but about one magnetic run in fifty ended in another state."}, "notes": ["The moments are spins alone, and a site's is that within a sphere whose radius is about 0.4 of its atom's shortest bond. That holds only a third to three quarters of a 4d or 5d ion's spin.", "A label such as Ru1 counts that element's sites, in the structure's order.", "The polarisation is averaged over about 0.1 eV.", "Without a U, r²SCAN can turn an insulating oxide or halide with moments into a metal.", "r²SCAN can give a metal moments that are too large, or that the real one lacks, and can choose the wrong order."], "caution": "Some of these results are doubtful; see the notes after them.", "values": {"magnetic_order": "ferromagnetic", "kind_of_order_is_decided_in_this_method": true, "net_moment_μB_per_formula_unit": 2.0, "magnetisation_T": 0.22, "site_moments_μB": {"Ru1": 1.25, "Ru2": 1.03, "O1": 0.07, "O2": 0.05}, "spin_polarisation_at_fermi_level_percent": 100, "whole_band_gap_of_the_insulating_spin_eV": 1.51, "list_of_orders": [{"order": "parallel spins", "energy_meV_per_magnetic_atom": 0}, {"order": "spins opposed in half of the Ru1–Ru2 pairs at 5.05 Å, 1/6 at 5.22 Å and 1/3 of the Ru1–Ru1 pairs at 5.98 Å", "energy_meV_per_magnetic_atom": 25}, {"order": "spins opposed in half of the Ru1–Ru2 pairs at 5.05 Å, half at 5.22 Å and 1/3 of the Ru1–Ru1 pairs at 5.98 Å", "energy_meV_per_magnetic_atom": 41}, {"order": "spins opposed in all of the Ru1–Ru2 pairs at 5.05 Å, 1/3 at 5.22 Å and 2/3 of the Ru1–Ru1 pairs at 5.98 Å", "energy_meV_per_magnetic_atom": 49}]}, "structure": {"cell": {"a": 8.556, "c": 10.108}, "sites": [["Mg", "18f", 0.0415, 0.2671, 0.2052], ["Ru", "3a", 0, 0, 0], ["Ru", "3b", 0, 0, 0.5], ["O", "18f", 0.0218, 0.1869, 0.8846], ["O", "18f", 0.0226, 0.1973, 0.3977]], "relaxed_in": "r²SCAN", "starting_structure": "a calculated one from the Alexandria database"}, "ground_state": {"method": "r²SCAN", "program": "dft", "energy_above_hull_meV_per_atom": 59}, "notes_on_the_results": {"notes": ["By their coarse meshes of k-points, the list's energies can be several meV off.", "This is the lowest state found from 11 collinear starts. The list's distances and energies, per Ru, are from rougher runs with fewer k-points, on the structure relaxed from parallel spins. With the two compared states relaxed and with the full k-points, the best other state of short period lies 43 meV per Ru higher. An order that turns over less often, as with two layers up and two down, lies closer to parallel spins, at +24 meV per Ru with the full k-points, but isn't counted as the best other state. The list leaves out further states, from +47 up.", "The Ru ions lie on a symmetry axis and, by a rough count from the net moment, may have their d level partly filled. Uniform strains that split it led to no clearly lower state, but no run started from a Jahn–Teller distortion that alternates from ion to ion. So r²SCAN could have missed a gap that needs such a distortion, or an order of the orbitals or charges.", "It is a half-metal, with its gap in the minority spin.", "The ground state leaves out spin–orbit coupling, which is strong on Ru, and can change or remove the moments, and with them the order and any gap."]}}